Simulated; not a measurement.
{"material": "monolayer MoSSe (Se side down) on Al(110)", "family": "contacts to monolayer semiconductors", "design": {"channel": "Se-down-MoSSe", "contact": "Al", "face": "(110)"}, "system": "monolayer MoSSe (Se side down) on Al(110)", "channel": "MoSSe (Se side down)", "contact": "Al", "contact_structure": "fcc", "contact_face": "(110)", "method": "One unstrained sheet on a slab of the contact, relaxed in r²SCAN+rVV10 by our DFT code, with 0.1 eV of Gaussian smearing, from a structure that the learned potential PET-MAD had chosen and relaxed. The Fermi level and the electrostatic potential are from r²SCAN+rVV10 single points in our DFT code. The work of separation is from r²SCAN+rVV10 single points on the whole and its two parts, in our DFT code. The free sheet's HSE06 band edges, from our DFT code, with corrections for spin–orbit coupling and the k-mesh from r²SCAN+rVV10 in VASP 6.6.1 (our patched build), are placed by the electrostatic potential at the sheet's innermost atoms. The values are the cells' weighted mean. The sheet can shift the work function even of this contact's underside, so that is taken from a single point on each bare slab, with the contact's atoms left in place, in r²SCAN+rVV10 in our DFT code. The change in the vacuum level is counted from that bare underside too, so it includes any change that the sheet makes by moving the contact's top atoms.", "check_against_measurements": {"summary": "Against published spectra of 18 monolayers on clean conductors (such as those of Bruix et al.), hole barriers were 0.20 eV off (root mean square, and 0.64 at worst), and the change from one channel to another 0.13 eV off, while three monolayer transistors' electron barriers (Xing et al. and Liu et al.) were 0.16 to 0.63 eV under the calculated ones. The change from one contact to another is much less sure: in those spectra it was 0.23 eV off, no better than predicting no change (0.20), and in devices, mostly of thicker flakes that were calculated as one sheet, it was 0.34 eV off against 0.42, a gain that rests on one laboratory's series, with only 5 of 14 large calculated changes measured at half their size or more. One more measured contact gave no result, as its relaxation didn't settle. A later comparison, with one spectrum each of MoSSe, WSSe, PtTe₂, phosphorene, arsenene and PbI₂ (such as that of Sakano et al.), was worse: their hole barriers were 0.38 eV off (0.73 for phosphorene), and a change of channel 0.41 eV, against 0.73 for predicting none. Beyond those, only the dichalcogenides of Mo and W, PtSe₂, InSe and GaSe were compared. The other properties, the metallic compounds and most of the other contacts weren't.", "properties": {"electron barrier": {"bar": "missed, with an error of 0.23 eV in a change of contact in spectra, against 0.20 for predicting no change, though it met the bar in devices and, over all the spectra, for a change of channel", "least_change_taken_as_resolved": "0.45 eV"}, "hole barrier": {"bar": "missed, with an error of 0.23 eV in a change of contact in spectra, against 0.20 for predicting no change, though it met the bar in devices and, over all the spectra, for a change of channel", "least_change_taken_as_resolved": "0.45 eV"}}, "failed": {"a barrier's change between two contacts, against spectra": "an error in a change of 0.23 eV, against a bar of 0.40 and 0.20 for predicting no change, though it beat that against devices"}}, "limits": "This is an ideal, clean and static contact to an undoped sheet, unlike a metal that is evaporated straight onto one. The free sheet's edges are moved rigidly, which leaves out the contact's screening of the gap and the mixing of their states. Barriers read from transistors can be far lower. Only pure Fe, Co and Ni have spin, and no charge density wave is looked for, though a contact's free top layer can relax into one. A thin slab's work function and the change in its vacuum level swing with its thickness, and the sheet can settle differently on each slab. Here the two slabs' changes are 0.10 eV apart (2.5% of the work function).", "notes": ["its edges are moved with the potential at its middle, so once carriers enter a band that lies on one side, the barriers can be off by about 0.3 eV"], "definitions": "The electron barrier is the sheet's conduction edge less the Fermi level, and the hole barrier the Fermi level less its valence edge. The spacing is between the two facing planes of atoms. The work of separation parts the two without letting either relax.", "free_sheet": {"structure": "Janus 2H", "lattice_A": [3.237, 3.237], "ionisation_energy_eV": 5.588, "electron_affinity_eV": 3.641}, "values": {"electron_barrier_eV": 0.562, "hole_barrier_eV": 1.386, "work_function_of_slab_underside_eV": 3.987, "vacuum_level_change_on_adding_sheet_eV": 0.943, "rigid_work_of_separation_J_per_m2": 0.597, "spacing_between_outer_planes_A": 2.625}, "cells": [{"contact_thickness": "6 planes", "contact_strains": [0.0143, -0.0062], "area_A2": 45.36, "weight": 0.5, "values": {"electron_barrier_eV": 0.529, "hole_barrier_eV": 1.418, "work_function_of_slab_underside_eV": 3.905, "vacuum_level_change_on_adding_sheet_eV": 0.992, "rigid_work_of_separation_J_per_m2": 0.613, "spacing_between_outer_planes_A": 2.616}, "largest_force_eV_per_A": 0.031, "structure_from_learned_potential": {"cell_A": [[0.0, 5.606, 0.0], [-8.092, -2.803, 0.0], [0.0, 0.0, 26.841]], "symbols": ["Mo", "S", "Se", "Mo", "S", "Se", "Mo", "S", "Se", "Mo", "S", "Se", "Mo", "S", "Se", "Al", "Al", "Al", "Al", "Al", "Al", "Al", "Al", "Al", "Al", "Al", "Al", "Al", "Al", "Al", "Al", "Al", "Al", "Al", "Al", "Al", "Al", "Al", "Al"], "positions_A": [[-6.486, 3.877, 18.294], [-6.49, 5.732, 19.841], [-6.495, 5.734, 16.603], [-3.249, 3.861, 18.299], [-3.252, 5.736, 19.836], [-3.264, 5.728, 16.625], [-4.878, 6.666, 18.299], [-4.876, 8.539, 19.837], [-4.86, 8.53, 16.624], [-0.018, 3.853, 18.299], [-0.018, 5.738, 19.831], [-0.016, 5.727, 16.636], [-1.639, 6.681, 18.294], [-1.639, 8.535, 19.841], [-1.628, 8.538, 16.602], [-0.002, 0.016, 13.915], [-4.024, 0.01, 13.898], [-0.004, 2.813, 13.862], [-4.073, 2.813, 13.898], [-6.068, 1.412, 12.652], [-2.028, 4.216, 12.652], [-6.071, -1.39, 12.648], [-2.025, 1.412, 12.647], [-4.046, 0.0, 11.107], [0.0, 2.803, 11.107], [-4.046, 2.803, 11.107], [0.0, 0.0, 11.107], [-2.023, 4.204, 9.79], [-6.069, -1.402, 9.79], [-2.023, 1.402, 9.79], [-6.069, 1.402, 9.79], [0.0, 2.803, 8.279], [-4.046, 2.803, 8.279], [0.0, 0.0, 8.279], [-4.046, 0.0, 8.279], [-6.069, -1.402, 7.0], [-2.023, 1.402, 7.0], [-6.069, 1.402, 7.0], [-2.023, 4.204, 7.0]]}, "structure_after_dft": {"cell_A": [[0.0, 5.606, 0.0], [-8.092, -2.803, 0.0], [0.0, 0.0, 26.841]], "symbols": ["Mo", "S", "Se", "Mo", "S", "Se", "Mo", "S", "Se", "Mo", "S", "Se", "Mo", "S", "Se", "Al", "Al", "Al", "Al", "Al", "Al", "Al", "Al", "Al", "Al", "Al", "Al", "Al", "Al", "Al", "Al", "Al", "Al", "Al", "Al", "Al", "Al", "Al", "Al"], "positions_A": [[-6.473, 3.844, 18.241], [-6.484, 5.692, 19.773], [-6.494, 5.691, 16.508], [-3.231, 3.818, 18.242], [-3.249, 5.696, 19.756], [-3.261, 5.686, 16.536], [-4.88, 6.623, 18.241], [-4.861, 8.499, 19.757], [-4.851, 8.489, 16.536], [-0.01, 3.804, 18.24], [-0.01, 5.699, 19.746], [-0.01, 5.686, 16.559], [-1.638, 6.648, 18.24], [-1.626, 8.495, 19.774], [-1.618, 8.494, 16.507], [-0.0, 0.018, 13.911], [-4.029, 0.018, 13.913], [-0.002, 2.819, 13.914], [-4.064, 2.818, 13.915], [-6.067, 1.415, 12.681], [-2.027, 4.218, 12.682], [-6.07, -1.39, 12.693], [-2.02, 1.412, 12.692], [-4.046, 0.0, 11.154], [0.0, 2.803, 11.154], [-4.046, 2.803, 11.154], [0.0, 0.0, 11.154], [-2.023, 4.204, 9.844], [-6.069, -1.402, 9.844], [-2.023, 1.402, 9.844], [-6.069, 1.402, 9.844], [0.0, 2.803, 8.343], [-4.046, 2.803, 8.343], [0.0, 0.0, 8.343], [-4.046, 0.0, 8.343], [-6.069, -1.402, 7.107], [-2.023, 1.402, 7.107], [-6.069, 1.402, 7.107], [-2.023, 4.204, 7.107]]}}, {"contact_thickness": "7 planes", "contact_strains": [0.0143, -0.0062], "area_A2": 45.36, "weight": 0.5, "values": {"electron_barrier_eV": 0.594, "hole_barrier_eV": 1.353, "work_function_of_slab_underside_eV": 4.068, "vacuum_level_change_on_adding_sheet_eV": 0.894, "rigid_work_of_separation_J_per_m2": 0.58, "spacing_between_outer_planes_A": 2.634}, "largest_force_eV_per_A": 0.037, "structure_from_learned_potential": {"cell_A": [[0.0, 5.606, 0.0], [-8.092, -2.803, 0.0], [0.0, 0.0, 28.282]], "symbols": ["Mo", "S", "Se", "Mo", "S", "Se", "Mo", "S", "Se", "Mo", "S", "Se", "Mo", "S", "Se", "Al", "Al", "Al", "Al", "Al", "Al", "Al", "Al", "Al", "Al", "Al", "Al", "Al", "Al", "Al", "Al", "Al", "Al", "Al", "Al", "Al", "Al", "Al", "Al", "Al", "Al", "Al", "Al"], "positions_A": [[-6.486, 3.879, 19.735], [-6.49, 5.734, 21.282], [-6.495, 5.736, 18.044], [-3.249, 3.863, 19.739], [-3.252, 5.738, 21.277], [-3.262, 5.729, 18.067], [-4.878, 6.667, 19.74], [-4.876, 8.541, 21.277], [-4.861, 8.532, 18.065], [-0.018, 3.854, 19.739], [-0.018, 5.739, 21.272], [-0.015, 5.729, 18.077], [-1.638, 6.683, 19.735], [-1.638, 8.536, 21.282], [-1.628, 8.539, 18.042], [0.001, 0.015, 15.357], [-4.019, 0.01, 15.344], [-0.001, 2.814, 15.312], [-4.073, 2.813, 15.344], [-6.065, 1.41, 14.07], [-2.026, 4.214, 14.07], [-6.069, -1.391, 14.067], [-2.023, 1.411, 14.066], [-4.046, 0.0, 12.567], [0.0, 2.803, 12.567], [-4.046, 2.803, 12.567], [0.0, 0.0, 12.567], [-2.023, 4.204, 11.174], [-6.069, -1.402, 11.174], [-2.023, 1.402, 11.174], [-6.069, 1.402, 11.174], [0.0, 2.803, 9.775], [-4.046, 2.803, 9.775], [0.0, 0.0, 9.775], [-4.046, 0.0, 9.775], [-6.069, -1.402, 8.312], [-2.023, 1.402, 8.312], [-6.069, 1.402, 8.312], [-2.023, 4.204, 8.312], [-4.046, 2.803, 7.0], [0.0, 0.0, 7.0], [-4.046, 0.0, 7.0], [0.0, 2.803, 7.0]]}, "structure_after_dft": {"cell_A": [[0.0, 5.606, 0.0], [-8.092, -2.803, 0.0], [0.0, 0.0, 28.282]], "symbols": ["Mo", "S", "Se", "Mo", "S", "Se", "Mo", "S", "Se", "Mo", "S", "Se", "Mo", "S", "Se", "Al", "Al", "Al", "Al", "Al", "Al", "Al", "Al", "Al", "Al", "Al", "Al", "Al", "Al", "Al", "Al", "Al", "Al", "Al", "Al", "Al", "Al", "Al", "Al", "Al", "Al", "Al", "Al"], "positions_A": [[-6.478, 3.839, 19.728], [-6.486, 5.696, 21.256], [-6.497, 5.697, 18.004], [-3.24, 3.827, 19.733], [-3.249, 5.702, 21.249], [-3.265, 5.69, 18.027], [-4.874, 6.63, 19.734], [-4.863, 8.504, 21.249], [-4.85, 8.493, 18.026], [-0.011, 3.821, 19.732], [-0.01, 5.705, 21.242], [-0.011, 5.69, 18.04], [-1.634, 6.642, 19.728], [-1.627, 8.499, 21.256], [-1.618, 8.5, 18.004], [-0.002, 0.009, 15.378], [-4.024, 0.011, 15.384], [0.0, 2.817, 15.398], [-4.07, 2.817, 15.384], [-6.071, 1.407, 14.103], [-2.024, 4.212, 14.102], [-6.072, -1.394, 14.111], [-2.021, 1.409, 14.113], [-4.046, 0.0, 12.6], [0.0, 2.803, 12.6], [-4.046, 2.803, 12.6], [0.0, 0.0, 12.6], [-2.023, 4.204, 11.191], [-6.069, -1.402, 11.191], [-2.023, 1.402, 11.191], [-6.069, 1.402, 11.191], [0.0, 2.803, 9.782], [-4.046, 2.803, 9.782], [0.0, 0.0, 9.782], [-4.046, 0.0, 9.782], [-6.069, -1.402, 8.314], [-2.023, 1.402, 8.314], [-6.069, 1.402, 8.314], [-2.023, 4.204, 8.314], [-4.046, 2.803, 7.011], [0.0, 0.0, 7.011], [-4.046, 0.0, 7.011], [0.0, 2.803, 7.011]]}}], "notes_on_the_results": {"notes": ["the sheet is polar, so its ionisation energy and affinity are those of the side that faces the contact; on the free sheet's far side the vacuum level differs from that side's by +0.74 eV, in r²SCAN+rVV10"]}, "run_times": ["starting structure from the learned potential PET-MAD, 2 runs (39 to 43 atoms): 57 s each on 16 vCPUs (AMD EPYC).", "r²SCAN+rVV10 relaxation in our DFT code, 2 runs (39 to 43 atoms): 67 to 145 s each on 16 vCPUs (AMD EPYC, Intel Xeon).", "r²SCAN+rVV10 single point in our DFT code, 2 runs (39 to 43 atoms): 116 to 122 s each on 16 vCPUs (Intel Xeon).", "r²SCAN+rVV10 single points on the whole and its two parts in our DFT code, 2 runs (39 to 43 atoms): 72 to 95 s each on 16 vCPUs (AMD EPYC, Intel Xeon).", "single point in r²SCAN+rVV10, in our DFT code, 2 runs (24 to 28 atoms): 17 to 73 s each on 8 vCPUs (AMD EPYC, Intel Xeon)."]}